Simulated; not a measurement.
{"formula": "Au2AsP2", "space_group": "C2/m", "property": "electronic permittivity and Born charges", "method": {"name": "HSE06 perturbation theory, with the ions held, on the structure from r²SCAN", "program": "dft", "known_error": "In our tests of HSE06 on 19 crystals without moments, the electronic permittivity was typically 2% from the measured one, and at worst 35% too low."}, "notes": ["HSE06, or a U, can also open a gap in a crystal that is really a metal, and an insulator's response then doesn't apply to it.", "The structure's stability wasn't tested in HSE06."], "caution": "Some of these results are doubtful; see the notes after them.", "structure": {"cell": {"a": 5.94, "b": 14.712, "c": 4.866, "beta": 109.23}, "sites": [["Au", "4e", 0.25, 0.25, 0], ["Au", "4h", 0, 0.1194, 0.5], ["As", "4i", 0.2952, 0, 0.0209], ["P", "8j", 0.175, 0.3729, 0.6723]], "relaxed_in": "r²SCAN", "starting_structure": "a calculated one, made by putting other elements into a structure from the Materials Project or the Crystallography Open Database and relaxing it with the learned potential PET-OMat"}, "values": {"electronic_permittivity": null, "refractive_index": null, "principal_refractive_indices": null, "birefringence": null, "reflectance_below_the_gap": null, "electronic_polarisability_Å3_per_formula_unit": null, "electronic_permittivity_tensor": null, "born_charges_e": null}, "ground_state": {"method": "r²SCAN", "program": "dft", "energy_above_hull_meV_per_atom": 0, "magnetic_order": "none"}, "notes_on_the_results": {"notes": ["The numbers that follow are only as calculated, and are too unsure to count as results. The response to a field didn't converge with the k-points of our usual mesh, and no finer one was run.", "Electronic permittivity ε∞, with the ions held: 13.46 along b, and from 14.15 to 17.23 in the plane of a and c, with a mean of 14.95. Well below the gap and above the vibrations, the mean gives a refractive index of 3.866, and the birefringence is 0.483.", "Born charges in e, as means over directions: Au1 +0.64 (principal values +0.23, +0.51 and +1.18), Au2 +0.31, As +0.53 (principal values +0.06, +0.53 and +1.01), P −0.74 (principal values −1.29, −0.69 and −0.24).", "The crystal has no gap in r²SCAN, and a separate run found one of 0.09 eV in HSE06. Band gap in HSE06, with spin–orbit coupling: none, or under 0.05 eV, against 0.09 eV without it.", "Where the gap without exact exchange is narrow or closed, as it is here, HSE06's electronic permittivity can be far off.", "The remaining notes are on the crystal's structure and ground state.", "The ground state's bands, in r²SCAN, touch or overlap only slightly, and that functional can close a real gap."]}, "run_times": {"this_property": ["HSE06 single point (10 atoms, 40 k-points): 15 s on 16 vCPUs (Intel Xeon).", "HSE06 DFPT permittivity and Born charges with their ground state (10 atoms, 40 k-points): 29 min on 16 vCPUs (Intel Xeon).", "Together these used 7.8 vCPU-hours."]}}